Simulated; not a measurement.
{"material": "amorphous Si₀.₉Ho₀.₁O₁.₉₅ on GaN", "family": "amorphous insulators on GaN and silicon carbide", "design": {"channel": "GaN", "host": "Si", "guest": "Ho", "share": 0.1, "nitrogen": 0}, "what": "one periodic stack of amorphous Si₀.₉Ho₀.₁O₁.₉₅ and GaN(0001), with two interfaces", "formula": "Ga120Ho4H18N120O87Si36", "method": "Quenched from the melt with the learned potential PET-MAD, and partly relaxed in r²SCAN (our DFT code) with the channel's inner planes held. The barriers use this stack's line-up, HSE06 edges for the channel, and dielectric-dependent PBE0 edges for the vibrating glass. The channel is two mirrored halves, whose backs are capped with hydrogen and face each other across a gap.", "check_against_measurements": {"summary": "Barriers for holes were compared with 18 photoemission values from three groups, mostly of simple oxides on GaN. A change of insulator within one group's values was 0.63 eV off, against 1.03 eV for predicting no change, but among the metal oxides alone it was hardly better than predicting no change. Barriers for electrons failed the same check (1.6 eV off, no better than no change), and oxynitrides, the interface's own dipole and the other properties are unchecked.", "properties": {"barrier for holes": {"bar": "missed, with an error in a change of 0.63 eV, where 0.5 was allowed and predicting no change gives 1.03", "least_change_taken_as_resolved": "0.65 eV"}}, "failed": {"barrier for electrons": "an error in a change of 1.63 eV, against a bar of 0.50 and 1.60 for predicting no change"}}, "known_limit": "Against 12 measured cases on GaN and SiC, ten of this method's conduction edges were within about 0.8 eV, as often high as low. MgO's was about 3 eV too low, and that of an oxide of Al and Ti 1.5 eV too high. So a change in the barrier for electrons between insulators was no better than predicting none. Where our DFT code holds a lanthanide's 4f shell in the core, it uses pslibrary's PAW files with an added f projector. That projector was set by agreement with VASP, so a repeat in VASP isn't wholly independent.", "caveats": ["The learned potential treated Ho as Y. DFT has Ho with its 4f shell in the core, so the edges leave out any 4f levels.", "By our own rule, a cell is partly crystallised if its cations' strongest Bragg peak is over half a perfect crystal's. Glassy ones have 0.15 to 0.4 of it, and some lie between.", "The hybrid's gaps of these glasses can miss those of real films by about 2 eV either way. Silica's is 9.9 eV against a measured 8.9 (Afanas'ev and Stesmans, 2000), and MgO's barriers on GaN are 2.3 eV for holes and 0.1 for electrons, against a measured 1.2 and 2.8 (Supardan and colleagues, 2019)."], "against_photoemission": "This very pair wasn't compared. In the check's SiO₂ on GaN, the barrier for holes is within 0.1 eV of the median of 2 series of measurements (whose values span 1.2 eV). This design may miss by another amount.", "quench_ps": 13.8, "partly_crystallised": false, "strongest_bragg_peak_of_the_cations": 0.189, "barriers_ev": {"electrons": 3.811, "holes": 1.733}, "r2scan_gap_at_one_k_point_ev": 2.158, "largest_force_left_ev_angstrom": 0.111, "structure_from_learned_potential": {"lattice_angstrom": [[9.567, 5.524, 0.0], [-9.567, 5.524, 0.0], [0.0, 0.0, 47.573]], "sites_fractional": [["Ga", 0.9989, 0.4968, 0.5912], ["Ga", 0.1668, 0.8341, 0.5904], ["Ga", 0.9969, 0.9941, 0.5906], ["Ga", 0.1611, 0.3288, 0.5915], ["Ga", 0.3334, 0.6704, 0.5893], ["Ga", 0.3429, 0.1834, 0.589], ["Ga", 0.4912, 0.487, 0.5893], ["Ga", 0.6665, 0.8305, 0.5883], ["Ga", 0.5007, 0.9977, 0.5873], ["Ga", 0.6676, 0.33, 0.5877], ["Ga", 0.8318, 0.66, 0.5912], ["Ga", 0.8334, 0.1643, 0.5869], ["N", 0.1636, 0.6657, 0.577], ["N", 0.3363, 0.0073, 0.5779], ["N", 0.1665, 0.1638, 0.5778], ["N", 0.3282, 0.4982, 0.5777], ["N", 0.5006, 0.8334, 0.5743], ["N", 0.507, 0.3346, 0.5733], ["N", 0.6621, 0.6583, 0.5777], ["N", 0.8338, 0.9982, 0.5758], ["N", 0.6671, 0.1622, 0.5747], ["N", 0.8345, 0.496, 0.5762], ["N", 0.9975, 0.8285, 0.5767], ["N", 0.999, 0.3318, 0.5754], ["Ga", 0.1657, 0.6662, 0.5357], ["Ga", 0.3335, 0.0011, 0.5355], ["Ga", 0.1661, 0.1662, 0.5358], ["Ga", 0.3322, 0.4998, 0.5358], ["Ga", 0.5001, 0.8332, 0.5342], ["Ga", 0.5009, 0.3334, 0.5336], ["Ga", 0.6664, 0.6649, 0.5358], ["Ga", 0.8336, 0.9998, 0.5348], ["Ga", 0.6668, 0.1662, 0.5342], ["Ga", 0.8342, 0.4999, 0.5354], ["Ga", 0.9994, 0.8323, 0.5357], ["Ga", 0.0004, 0.334, 0.535], ["N", 0.0, 0.5, 0.5217], ["N", 0.1667, 0.8333, 0.5217], ["N", 0.0, 0.0, 0.5217], ["N", 0.1667, 0.3333, 0.5217], ["N", 0.3333, 0.6667, 0.5217], ["N", 0.3333, 0.1667, 0.5217], ["N", 0.5, 0.5, 0.5217], ["N", 0.6667, 0.8333, 0.5217], ["N", 0.5, 0.0, 0.5217], ["N", 0.6667, 0.3333, 0.5217], ["N", 0.8333, 0.6667, 0.5217], ["N", 0.8333, 0.1667, 0.5217], ["Ga", 0.0, 0.5, 0.4806], ["Ga", 0.1667, 0.8333, 0.4806], ["Ga", 0.0, 0.0, 0.4806], ["Ga", 0.1667, 0.3333, 0.4806], ["Ga", 0.3333, 0.6667, 0.4806], ["Ga", 0.3333, 0.1667, 0.4806], ["Ga", 0.5, 0.5, 0.4806], ["Ga", 0.6667, 0.8333, 0.4806], ["Ga", 0.5, 0.0, 0.4806], ["Ga", 0.6667, 0.3333, 0.4806], ["Ga", 0.8333, 0.6667, 0.4806], ["Ga", 0.8333, 0.1667, 0.4806], ["N", 0.1667, 0.6667, 0.4671], ["N", 0.3333, 1.0, 0.4671], ["N", 0.1667, 0.1667, 0.4671], ["N", 0.3333, 0.5, 0.4671], ["N", 0.5, 0.8333, 0.4671], ["N", 0.5, 0.3333, 0.4671], ["N", 0.6667, 0.6667, 0.4671], ["N", 0.8333, 1.0, 0.4671], ["N", 0.6667, 0.1667, 0.4671], ["N", 0.8333, 0.5, 0.4671], ["N", 0.0, 0.8333, 0.4671], ["N", 1.0, 0.3333, 0.4671], ["Ga", 0.1667, 0.6667, 0.426], ["Ga", 0.3333, 1.0, 0.426], ["Ga", 0.1667, 0.1667, 0.426], ["Ga", 0.3333, 0.5, 0.426], ["Ga", 0.5, 0.8333, 0.426], ["Ga", 0.5, 0.3333, 0.426], ["Ga", 0.6667, 0.6667, 0.426], ["Ga", 0.8333, 1.0, 0.426], ["Ga", 0.6667, 0.1667, 0.426], ["Ga", 0.8333, 0.5, 0.426], ["Ga", 0.0, 0.8333, 0.426], ["Ga", 1.0, 0.3333, 0.426], ["N", 0.0, 0.5, 0.4125], ["N", 0.1667, 0.8333, 0.4125], ["N", 0.0, 0.0, 0.4125], ["N", 0.1667, 0.3333, 0.4125], ["N", 0.3333, 0.6667, 0.4125], ["N", 0.3333, 0.1667, 0.4125], ["N", 0.5, 0.5, 0.4125], ["N", 0.6667, 0.8333, 0.4125], ["N", 0.5, 0.0, 0.4125], ["N", 0.6667, 0.3333, 0.4125], ["N", 0.8333, 0.6667, 0.4125], ["N", 0.8333, 0.1667, 0.4125], ["Ga", 0.0, 0.5, 0.3714], ["Ga", 0.1667, 0.8333, 0.3714], ["Ga", 0.0, 0.0, 0.3714], ["Ga", 0.1667, 0.3333, 0.3714], ["Ga", 0.3333, 0.6667, 0.3714], ["Ga", 0.3333, 0.1667, 0.3714], ["Ga", 0.5, 0.5, 0.3714], ["Ga", 0.6667, 0.8333, 0.3714], ["Ga", 0.5, 0.0, 0.3714], ["Ga", 0.6667, 0.3333, 0.3714], ["Ga", 0.8333, 0.6667, 0.3714], ["Ga", 0.8333, 0.1667, 0.3714], ["N", 0.1667, 0.6667, 0.3579], ["N", 0.3333, 1.0, 0.3579], ["N", 0.1667, 0.1667, 0.3579], ["N", 0.3333, 0.5, 0.3579], ["N", 0.5, 0.8333, 0.3579], ["N", 0.5, 0.3333, 0.3579], ["N", 0.6667, 0.6667, 0.3579], ["N", 0.8333, 1.0, 0.3579], ["N", 0.6667, 0.1667, 0.3579], ["N", 0.8333, 0.5, 0.3579], ["N", 0.0, 0.8333, 0.3579], ["N", 1.0, 0.3333, 0.3579], ["H", 0.3333, 1.0, 0.3365], ["H", 0.1667, 0.1667, 0.3365], ["H", 0.3333, 0.5, 0.3365], ["H", 0.5, 0.8333, 0.3365], ["H", 0.6667, 0.6667, 0.3365], ["H", 0.6667, 0.1667, 0.3365], ["H", 0.8333, 0.5, 0.3365], ["H", 0.0, 0.8333, 0.3365], ["H", 1.0, 0.3333, 0.3365], ["Ga", 0.9912, 0.4983, 0.002], ["Ga", 0.1645, 0.8339, 0.9994], ["Ga", 0.0022, 0.0018, 0.0032], ["Ga", 0.169, 0.3443, 0.9993], ["Ga", 0.3297, 0.6789, 0.9967], ["Ga", 0.3304, 0.1649, 0.9989], ["Ga", 0.4964, 0.4964, 0.0002], ["Ga", 0.669, 0.8398, 0.9983], ["Ga", 0.5057, 0.0141, 0.0004], ["Ga", 0.6572, 0.318, 0.0011], ["Ga", 0.8304, 0.6688, 0.9992], ["Ga", 0.84, 0.169, 0.0052], ["N", 0.1601, 0.6655, 0.0131], ["N", 0.332, 0.9982, 0.0137], ["N", 0.1682, 0.1741, 0.0124], ["N", 0.3351, 0.5119, 0.012], ["N", 0.5021, 0.8412, 0.0113], ["N", 0.4974, 0.3284, 0.0141], ["N", 0.6621, 0.6687, 0.0118], ["N", 0.8345, 0.9989, 0.0151], ["N", 0.6752, 0.1676, 0.0164], ["N", 0.8207, 0.4971, 0.0129], ["N", 0.9976, 0.8334, 0.0149], ["N", 0.003, 0.3374, 0.0159], ["Ga", 0.1666, 0.6669, 0.0541], ["Ga", 0.3328, 0.9994, 0.0543], ["Ga", 0.168, 0.1687, 0.0542], ["Ga", 0.3335, 0.5025, 0.0536], ["Ga", 0.5002, 0.8341, 0.0534], ["Ga", 0.4996, 0.3324, 0.0547], ["Ga", 0.6662, 0.6671, 0.0537], ["Ga", 0.8329, 0.9987, 0.0556], ["Ga", 0.6671, 0.1668, 0.0563], ["Ga", 0.8312, 0.4998, 0.0543], ["Ga", 1.0, 0.8326, 0.0551], ["Ga", 0.0014, 0.3344, 0.0558], ["N", 0.0, 0.5, 0.068], ["N", 0.1667, 0.8333, 0.068], ["N", 0.0, 0.0, 0.068], ["N", 0.1667, 0.3333, 0.068], ["N", 0.3333, 0.6667, 0.068], ["N", 0.3333, 0.1667, 0.068], ["N", 0.5, 0.5, 0.068], ["N", 0.6667, 0.8333, 0.068], ["N", 0.5, 0.0, 0.068], ["N", 0.6667, 0.3333, 0.068], ["N", 0.8333, 0.6667, 0.068], ["N", 0.8333, 0.1667, 0.068], ["Ga", 0.0, 0.5, 0.1092], ["Ga", 0.1667, 0.8333, 0.1092], ["Ga", 0.0, 0.0, 0.1092], ["Ga", 0.1667, 0.3333, 0.1092], ["Ga", 0.3333, 0.6667, 0.1092], ["Ga", 0.3333, 0.1667, 0.1092], ["Ga", 0.5, 0.5, 0.1092], ["Ga", 0.6667, 0.8333, 0.1092], ["Ga", 0.5, 0.0, 0.1092], ["Ga", 0.6667, 0.3333, 0.1092], ["Ga", 0.8333, 0.6667, 0.1092], ["Ga", 0.8333, 0.1667, 0.1092], ["N", 0.1667, 0.6667, 0.1226], ["N", 0.3333, 1.0, 0.1226], ["N", 0.1667, 0.1667, 0.1226], ["N", 0.3333, 0.5, 0.1226], ["N", 0.5, 0.8333, 0.1226], ["N", 0.5, 0.3333, 0.1226], ["N", 0.6667, 0.6667, 0.1226], ["N", 0.8333, 1.0, 0.1226], ["N", 0.6667, 0.1667, 0.1226], ["N", 0.8333, 0.5, 0.1226], ["N", 0.0, 0.8333, 0.1226], ["N", 1.0, 0.3333, 0.1226], ["Ga", 0.1667, 0.6667, 0.1638], ["Ga", 0.3333, 1.0, 0.1638], ["Ga", 0.1667, 0.1667, 0.1638], ["Ga", 0.3333, 0.5, 0.1638], ["Ga", 0.5, 0.8333, 0.1638], ["Ga", 0.5, 0.3333, 0.1638], ["Ga", 0.6667, 0.6667, 0.1638], ["Ga", 0.8333, 1.0, 0.1638], ["Ga", 0.6667, 0.1667, 0.1638], ["Ga", 0.8333, 0.5, 0.1638], ["Ga", 0.0, 0.8333, 0.1638], ["Ga", 1.0, 0.3333, 0.1638], ["N", 0.0, 0.5, 0.1772], ["N", 0.1667, 0.8333, 0.1772], ["N", 0.0, 0.0, 0.1772], ["N", 0.1667, 0.3333, 0.1772], ["N", 0.3333, 0.6667, 0.1772], ["N", 0.3333, 0.1667, 0.1772], ["N", 0.5, 0.5, 0.1772], ["N", 0.6667, 0.8333, 0.1772], ["N", 0.5, 0.0, 0.1772], ["N", 0.6667, 0.3333, 0.1772], ["N", 0.8333, 0.6667, 0.1772], ["N", 0.8333, 0.1667, 0.1772], ["Ga", 0.0, 0.5, 0.2184], ["Ga", 0.1667, 0.8333, 0.2184], ["Ga", 0.0, 0.0, 0.2184], ["Ga", 0.1667, 0.3333, 0.2184], ["Ga", 0.3333, 0.6667, 0.2184], ["Ga", 0.3333, 0.1667, 0.2184], ["Ga", 0.5, 0.5, 0.2184], ["Ga", 0.6667, 0.8333, 0.2184], ["Ga", 0.5, 0.0, 0.2184], ["Ga", 0.6667, 0.3333, 0.2184], ["Ga", 0.8333, 0.6667, 0.2184], ["Ga", 0.8333, 0.1667, 0.2184], ["N", 0.1667, 0.6667, 0.2318], ["N", 0.3333, 1.0, 0.2318], ["N", 0.1667, 0.1667, 0.2318], ["N", 0.3333, 0.5, 0.2318], ["N", 0.5, 0.8333, 0.2318], ["N", 0.5, 0.3333, 0.2318], ["N", 0.6667, 0.6667, 0.2318], ["N", 0.8333, 1.0, 0.2318], ["N", 0.6667, 0.1667, 0.2318], ["N", 0.8333, 0.5, 0.2318], ["N", 0.0, 0.8333, 0.2318], ["N", 1.0, 0.3333, 0.2318], ["H", 0.3333, 1.0, 0.2533], ["H", 0.1667, 0.1667, 0.2533], ["H", 0.3333, 0.5, 0.2533], ["H", 0.5, 0.8333, 0.2533], ["H", 0.6667, 0.6667, 0.2533], ["H", 0.6667, 0.1667, 0.2533], ["H", 0.8333, 0.5, 0.2533], ["H", 0.0, 0.8333, 0.2533], ["H", 1.0, 0.3333, 0.2533], ["Si", 0.4425, 0.1281, 0.9454], ["Si", 0.2568, 0.1577, 0.8527], ["O", 0.2675, 0.0238, 0.7239], ["O", 0.6021, 0.3704, 0.754], ["O", 0.9517, 0.3278, 0.9197], ["O", 0.2752, 0.7903, 0.725], ["O", 0.3949, 0.265, 0.7908], ["O", 0.7367, 0.2951, 0.7225], ["O", 0.0035, 0.8688, 0.9175], ["O", 0.335, 0.5347, 0.8879], ["Si", 0.9446, 0.211, 0.8983], ["Si", 0.7296, 0.8147, 0.8589], ["O", 0.4375, 0.9728, 0.8119], ["Si", 0.4535, 0.3917, 0.9329], ["O", 0.0795, 0.708, 0.6742], ["O", 0.0353, 0.5456, 0.7167], ["Si", 0.8527, 0.0213, 0.9498], ["O", 0.7051, 0.901, 0.9608], ["O", 0.6003, 0.4929, 0.6579], ["O", 0.7117, 0.6963, 0.8373], ["O", 0.9679, 0.2906, 0.6747], ["Ho", 0.0351, 0.8199, 0.764], ["O", 0.4112, 0.9804, 0.93], ["O", 0.619, 0.4961, 0.8013], ["O", 0.971, 0.9757, 0.7488], ["O", 0.3922, 0.5289, 0.6543], ["O", 0.0411, 0.2067, 0.7214], ["Si", 0.4088, 0.6307, 0.6801], ["O", 0.842, 0.1856, 0.8728], ["O", 0.8452, 0.7072, 0.9614], ["O", 0.4529, 0.426, 0.9653], ["Si", 0.4323, 0.4048, 0.6532], ["O", 0.8143, 0.7652, 0.6681], ["O", 0.4468, 0.4827, 0.7588], ["O", 0.6688, 0.9574, 0.7856], ["O", 0.5055, 0.797, 0.6719], ["O", 0.3332, 0.8701, 0.8594], ["Si", 0.1871, 0.7431, 0.873], ["O", 0.5285, 0.7518, 0.7505], ["O", 0.8823, 0.8769, 0.8724], ["O", 0.1761, 0.1487, 0.824], ["Si", 0.175, 0.8573, 0.6605], ["O", 0.7235, 0.9447, 0.8448], ["O", 0.6044, 0.7436, 0.8809], ["O", 0.4744, 0.7077, 0.8043], ["O", 0.0932, 0.2815, 0.6276], ["Si", 0.0255, 0.8945, 0.8843], ["O", 0.6537, 0.1782, 0.6728], ["O", 0.9975, 0.4614, 0.6292], ["Si", 0.4848, 0.6455, 0.9026], ["O", 0.6434, 0.8276, 0.626], ["O", 0.2978, 0.3209, 0.9193], ["O", 0.5468, 0.0009, 0.6295], ["Si", 0.9375, 0.9178, 0.6591], ["O", 0.3144, 0.7538, 0.9627], ["O", 0.1221, 0.842, 0.9628], ["O", 0.4004, 0.3524, 0.6197], ["O", 0.3428, 0.2799, 0.6745], ["Si", 0.4285, 0.5933, 0.7401], ["Si", 0.9692, 0.6318, 0.7004], ["Ho", 0.3139, 0.7527, 0.8139], ["O", 0.4705, 0.5908, 0.7073], ["O", 0.7955, 0.1812, 0.8186], ["Ho", 0.187, 0.1271, 0.7006], ["O", 0.151, 0.0483, 0.8762], ["O", 0.1947, 0.996, 0.7846], ["O", 0.3104, 0.1192, 0.9617], ["Si", 0.0095, 0.1316, 0.7545], ["O", 0.8807, 0.1712, 0.965], ["O", 0.9488, 0.0443, 0.6794], ["Si", 0.9256, 0.1603, 0.6958], ["O", 0.0955, 0.9476, 0.6691], ["O", 0.3241, 0.9379, 0.6769], ["O", 0.1391, 0.375, 0.9623], ["O", 0.9318, 0.4371, 0.9661], ["O", 0.8872, 0.0665, 0.9171], ["O", 0.8165, 0.1905, 0.6288], ["Si", 0.6628, 0.1492, 0.7059], ["Si", 0.2032, 0.6224, 0.7185], ["O", 0.2657, 0.558, 0.7414], ["O", 0.5911, 0.0853, 0.8575], ["Si", 0.9867, 0.3418, 0.9526], ["Si", 0.7357, 0.0957, 0.8481], ["Si", 0.7663, 0.6021, 0.6588], ["O", 0.7206, 0.7552, 0.783], ["O", 0.8318, 0.6184, 0.6279], ["Si", 0.3451, 0.9461, 0.7114], ["O", 0.9037, 0.1723, 0.7696], ["O", 0.5117, 0.0339, 0.7171], ["Si", 0.9824, 0.3189, 0.6409], ["O", 0.1428, 0.6235, 0.8488], ["O", 0.5385, 0.5464, 0.9175], ["Si", 0.7576, 0.1221, 0.7861], ["O", 0.5072, 0.2767, 0.9275], ["O", 0.2556, 0.6024, 0.6879], ["O", 0.8241, 0.5395, 0.683], ["O", 0.0611, 0.7796, 0.8718], ["Si", 0.7358, 0.6577, 0.8061], ["O", 0.3623, 0.7355, 0.6253], ["O", 0.8926, 0.6854, 0.8024], ["O", 0.1594, 0.2145, 0.7703], ["Si", 0.659, 0.1655, 0.6399], ["Si", 0.5133, 0.8345, 0.6388], ["Si", 0.9877, 0.8389, 0.9503], ["Si", 0.2304, 0.1495, 0.7917], ["Si", 0.3503, 0.8072, 0.9303], ["O", 0.0971, 0.2767, 0.885], ["Si", 0.2639, 0.3654, 0.8893], ["O", 0.8607, 0.4407, 0.7716], ["O", 0.9442, 0.9546, 0.6269], ["O", 0.3836, 0.128, 0.8486], ["Si", 0.4382, 0.0208, 0.8432], ["O", 0.7701, 0.0885, 0.7077], ["O", 0.6201, 0.2679, 0.6242], ["Ho", 0.9674, 0.541, 0.809], ["O", 0.2247, 0.7364, 0.9062], ["O", 0.9651, 0.7358, 0.7226], ["O", 0.135, 0.6897, 0.7873], ["O", 0.6672, 0.1817, 0.7717], ["Si", 0.724, 0.3302, 0.7554], ["O", 0.5606, 0.1552, 0.9702], ["O", 0.1886, 0.8663, 0.6276], ["O", 0.4604, 0.7559, 0.9208], ["Si", 0.5135, 0.404, 0.7762], ["O", 0.3276, 0.3159, 0.8644], ["O", 0.9744, 0.9841, 0.9621], ["Si", 0.595, 0.7922, 0.7819]]}, "structure_after_r2scan": {"lattice_angstrom": [[9.567, 5.524, 0.0], [-9.567, 5.524, 0.0], [0.0, 0.0, 47.573]], "sites_fractional": [["Ga", 0.999, 0.4959, 0.5909], ["Ga", 0.1678, 0.8338, 0.5908], ["Ga", 0.9974, 0.9934, 0.5911], ["Ga", 0.1608, 0.3271, 0.5911], ["Ga", 0.3333, 0.6685, 0.5892], ["Ga", 0.3428, 0.1819, 0.5902], ["Ga", 0.4909, 0.4841, 0.59], ["Ga", 0.6662, 0.8284, 0.5884], ["Ga", 0.501, 0.9962, 0.5875], ["Ga", 0.6667, 0.3281, 0.5882], ["Ga", 0.8309, 0.6584, 0.5915], ["Ga", 0.8337, 0.1636, 0.587], ["N", 0.1641, 0.6653, 0.577], ["N", 0.337, 0.0064, 0.578], ["N", 0.1669, 0.1625, 0.5779], ["N", 0.329, 0.4964, 0.5778], ["N", 0.5008, 0.8322, 0.5743], ["N", 0.5063, 0.3325, 0.5736], ["N", 0.6616, 0.6565, 0.5777], ["N", 0.834, 0.9969, 0.5761], ["N", 0.6672, 0.1609, 0.5748], ["N", 0.8338, 0.4947, 0.5764], ["N", 0.9976, 0.8275, 0.5772], ["N", 0.9988, 0.3306, 0.5752], ["Ga", 0.1657, 0.6663, 0.5358], ["Ga", 0.3337, 0.0014, 0.5358], ["Ga", 0.1664, 0.166, 0.536], ["Ga", 0.3325, 0.4995, 0.5359], ["Ga", 0.5002, 0.8333, 0.5343], ["Ga", 0.5009, 0.3333, 0.5339], ["Ga", 0.6661, 0.6644, 0.5359], ["Ga", 0.8337, 0.9997, 0.5351], ["Ga", 0.6668, 0.1662, 0.5343], ["Ga", 0.8339, 0.4996, 0.5356], ["Ga", 0.9993, 0.8322, 0.536], ["Ga", 0.0003, 0.3339, 0.5349], ["N", 0.0, 0.5, 0.5217], ["N", 0.1667, 0.8333, 0.5217], ["N", 0.0, 0.0, 0.5217], ["N", 0.1667, 0.3333, 0.5217], ["N", 0.3333, 0.6667, 0.5217], ["N", 0.3333, 0.1667, 0.5217], ["N", 0.5, 0.5, 0.5217], ["N", 0.6667, 0.8333, 0.5217], ["N", 0.5, 0.0, 0.5217], ["N", 0.6667, 0.3333, 0.5217], ["N", 0.8333, 0.6667, 0.5217], ["N", 0.8333, 0.1667, 0.5217], ["Ga", 0.0, 0.5, 0.4806], ["Ga", 0.1667, 0.8333, 0.4806], ["Ga", 0.0, 0.0, 0.4806], ["Ga", 0.1667, 0.3333, 0.4806], ["Ga", 0.3333, 0.6667, 0.4806], ["Ga", 0.3333, 0.1667, 0.4806], ["Ga", 0.5, 0.5, 0.4806], ["Ga", 0.6667, 0.8333, 0.4806], ["Ga", 0.5, 0.0, 0.4806], ["Ga", 0.6667, 0.3333, 0.4806], ["Ga", 0.8333, 0.6667, 0.4806], ["Ga", 0.8333, 0.1667, 0.4806], ["N", 0.1667, 0.6667, 0.4671], ["N", 0.3333, 1.0, 0.4671], ["N", 0.1667, 0.1667, 0.4671], ["N", 0.3333, 0.5, 0.4671], ["N", 0.5, 0.8333, 0.4671], ["N", 0.5, 0.3333, 0.4671], ["N", 0.6667, 0.6667, 0.4671], ["N", 0.8333, 1.0, 0.4671], ["N", 0.6667, 0.1667, 0.4671], ["N", 0.8333, 0.5, 0.4671], ["N", 0.0, 0.8333, 0.4671], ["N", 1.0, 0.3333, 0.4671], ["Ga", 0.1667, 0.6667, 0.426], ["Ga", 0.3333, 1.0, 0.426], ["Ga", 0.1667, 0.1667, 0.426], ["Ga", 0.3333, 0.5, 0.426], ["Ga", 0.5, 0.8333, 0.426], ["Ga", 0.5, 0.3333, 0.426], ["Ga", 0.6667, 0.6667, 0.426], ["Ga", 0.8333, 1.0, 0.426], ["Ga", 0.6667, 0.1667, 0.426], ["Ga", 0.8333, 0.5, 0.426], ["Ga", 0.0, 0.8333, 0.426], ["Ga", 1.0, 0.3333, 0.426], ["N", 0.0, 0.5, 0.4125], ["N", 0.1667, 0.8333, 0.4125], ["N", 0.0, 0.0, 0.4125], ["N", 0.1667, 0.3333, 0.4125], ["N", 0.3333, 0.6667, 0.4125], ["N", 0.3333, 0.1667, 0.4125], ["N", 0.5, 0.5, 0.4125], ["N", 0.6667, 0.8333, 0.4125], ["N", 0.5, 0.0, 0.4125], ["N", 0.6667, 0.3333, 0.4125], ["N", 0.8333, 0.6667, 0.4125], ["N", 0.8333, 0.1667, 0.4125], ["Ga", 0.0, 0.5, 0.3714], ["Ga", 0.1667, 0.8333, 0.3714], ["Ga", 0.0, 0.0, 0.3714], ["Ga", 0.1667, 0.3333, 0.3714], ["Ga", 0.3333, 0.6667, 0.3714], ["Ga", 0.3333, 0.1667, 0.3714], ["Ga", 0.5, 0.5, 0.3714], ["Ga", 0.6667, 0.8333, 0.3714], ["Ga", 0.5, 0.0, 0.3714], ["Ga", 0.6667, 0.3333, 0.3714], ["Ga", 0.8333, 0.6667, 0.3714], ["Ga", 0.8333, 0.1667, 0.3714], ["N", 0.1667, 0.6667, 0.3579], ["N", 0.3333, 1.0, 0.3579], ["N", 0.1667, 0.1667, 0.3579], ["N", 0.3333, 0.5, 0.3579], ["N", 0.5, 0.8333, 0.3579], ["N", 0.5, 0.3333, 0.3579], ["N", 0.6667, 0.6667, 0.3579], ["N", 0.8333, 1.0, 0.3579], ["N", 0.6667, 0.1667, 0.3579], ["N", 0.8333, 0.5, 0.3579], ["N", 0.0, 0.8333, 0.3579], ["N", 1.0, 0.3333, 0.3579], ["H", 0.3333, 1.0, 0.3365], ["H", 0.1667, 0.1667, 0.3365], ["H", 0.3333, 0.5, 0.3365], ["H", 0.5, 0.8333, 0.3365], ["H", 0.6667, 0.6667, 0.3365], ["H", 0.6667, 0.1667, 0.3365], ["H", 0.8333, 0.5, 0.3365], ["H", 0.0, 0.8333, 0.3365], ["H", 1.0, 0.3333, 0.3365], ["Ga", 0.9906, 0.4987, 0.0016], ["Ga", 0.1643, 0.8351, 0.9994], ["Ga", 0.0015, 0.0019, 0.0031], ["Ga", 0.1671, 0.3442, 0.999], ["Ga", 0.3315, 0.6809, 0.9957], ["Ga", 0.3306, 0.1649, 0.9987], ["Ga", 0.4996, 0.4974, 0.0002], ["Ga", 0.6692, 0.8406, 0.9982], ["Ga", 0.5069, 0.0165, 0.0002], ["Ga", 0.6566, 0.3202, 0.0002], ["Ga", 0.8299, 0.6693, 0.999], ["Ga", 0.8394, 0.1698, 0.005], ["N", 0.1616, 0.6665, 0.0124], ["N", 0.3326, 0.9991, 0.0135], ["N", 0.1678, 0.1743, 0.0122], ["N", 0.3362, 0.5115, 0.011], ["N", 0.5024, 0.8425, 0.0111], ["N", 0.4961, 0.3279, 0.0143], ["N", 0.6636, 0.671, 0.0122], ["N", 0.8347, 0.0003, 0.015], ["N", 0.6753, 0.1696, 0.0163], ["N", 0.8211, 0.4982, 0.0127], ["N", 0.998, 0.8344, 0.0148], ["N", 0.0026, 0.3382, 0.0158], ["Ga", 0.1667, 0.667, 0.0538], ["Ga", 0.3329, 0.9997, 0.0542], ["Ga", 0.1679, 0.1687, 0.0541], ["Ga", 0.3338, 0.5025, 0.0532], ["Ga", 0.5002, 0.8344, 0.0532], ["Ga", 0.4995, 0.3322, 0.0547], ["Ga", 0.6667, 0.6676, 0.0537], ["Ga", 0.8329, 0.9989, 0.0555], ["Ga", 0.6672, 0.1671, 0.0561], ["Ga", 0.8308, 0.4997, 0.0541], ["Ga", 0.9998, 0.8327, 0.055], ["Ga", 0.0012, 0.3345, 0.0557], ["N", 0.0, 0.5, 0.068], ["N", 0.1667, 0.8333, 0.068], ["N", 0.0, 0.0, 0.068], ["N", 0.1667, 0.3333, 0.068], ["N", 0.3333, 0.6667, 0.068], ["N", 0.3333, 0.1667, 0.068], ["N", 0.5, 0.5, 0.068], ["N", 0.6667, 0.8333, 0.068], ["N", 0.5, 0.0, 0.068], ["N", 0.6667, 0.3333, 0.068], ["N", 0.8333, 0.6667, 0.068], ["N", 0.8333, 0.1667, 0.068], ["Ga", 0.0, 0.5, 0.1092], ["Ga", 0.1667, 0.8333, 0.1092], ["Ga", 0.0, 0.0, 0.1092], ["Ga", 0.1667, 0.3333, 0.1092], ["Ga", 0.3333, 0.6667, 0.1092], ["Ga", 0.3333, 0.1667, 0.1092], ["Ga", 0.5, 0.5, 0.1092], ["Ga", 0.6667, 0.8333, 0.1092], ["Ga", 0.5, 0.0, 0.1092], ["Ga", 0.6667, 0.3333, 0.1092], ["Ga", 0.8333, 0.6667, 0.1092], ["Ga", 0.8333, 0.1667, 0.1092], ["N", 0.1667, 0.6667, 0.1226], ["N", 0.3333, 1.0, 0.1226], ["N", 0.1667, 0.1667, 0.1226], ["N", 0.3333, 0.5, 0.1226], ["N", 0.5, 0.8333, 0.1226], ["N", 0.5, 0.3333, 0.1226], ["N", 0.6667, 0.6667, 0.1226], ["N", 0.8333, 1.0, 0.1226], ["N", 0.6667, 0.1667, 0.1226], ["N", 0.8333, 0.5, 0.1226], ["N", 0.0, 0.8333, 0.1226], ["N", 1.0, 0.3333, 0.1226], ["Ga", 0.1667, 0.6667, 0.1638], ["Ga", 0.3333, 1.0, 0.1638], ["Ga", 0.1667, 0.1667, 0.1638], ["Ga", 0.3333, 0.5, 0.1638], ["Ga", 0.5, 0.8333, 0.1638], ["Ga", 0.5, 0.3333, 0.1638], ["Ga", 0.6667, 0.6667, 0.1638], ["Ga", 0.8333, 1.0, 0.1638], ["Ga", 0.6667, 0.1667, 0.1638], ["Ga", 0.8333, 0.5, 0.1638], ["Ga", 0.0, 0.8333, 0.1638], ["Ga", 1.0, 0.3333, 0.1638], ["N", 0.0, 0.5, 0.1772], ["N", 0.1667, 0.8333, 0.1772], ["N", 0.0, 0.0, 0.1772], ["N", 0.1667, 0.3333, 0.1772], ["N", 0.3333, 0.6667, 0.1772], ["N", 0.3333, 0.1667, 0.1772], ["N", 0.5, 0.5, 0.1772], ["N", 0.6667, 0.8333, 0.1772], ["N", 0.5, 0.0, 0.1772], ["N", 0.6667, 0.3333, 0.1772], ["N", 0.8333, 0.6667, 0.1772], ["N", 0.8333, 0.1667, 0.1772], ["Ga", 0.0, 0.5, 0.2184], ["Ga", 0.1667, 0.8333, 0.2184], ["Ga", 0.0, 0.0, 0.2184], ["Ga", 0.1667, 0.3333, 0.2184], ["Ga", 0.3333, 0.6667, 0.2184], ["Ga", 0.3333, 0.1667, 0.2184], ["Ga", 0.5, 0.5, 0.2184], ["Ga", 0.6667, 0.8333, 0.2184], ["Ga", 0.5, 0.0, 0.2184], ["Ga", 0.6667, 0.3333, 0.2184], ["Ga", 0.8333, 0.6667, 0.2184], ["Ga", 0.8333, 0.1667, 0.2184], ["N", 0.1667, 0.6667, 0.2318], ["N", 0.3333, 1.0, 0.2318], ["N", 0.1667, 0.1667, 0.2318], ["N", 0.3333, 0.5, 0.2318], ["N", 0.5, 0.8333, 0.2318], ["N", 0.5, 0.3333, 0.2318], ["N", 0.6667, 0.6667, 0.2318], ["N", 0.8333, 1.0, 0.2318], ["N", 0.6667, 0.1667, 0.2318], ["N", 0.8333, 0.5, 0.2318], ["N", 0.0, 0.8333, 0.2318], ["N", 1.0, 0.3333, 0.2318], ["H", 0.3333, 1.0, 0.2533], ["H", 0.1667, 0.1667, 0.2533], ["H", 0.3333, 0.5, 0.2533], ["H", 0.5, 0.8333, 0.2533], ["H", 0.6667, 0.6667, 0.2533], ["H", 0.6667, 0.1667, 0.2533], ["H", 0.8333, 0.5, 0.2533], ["H", 0.0, 0.8333, 0.2533], ["H", 1.0, 0.3333, 0.2533], ["Si", 0.4487, 0.135, 0.9446], ["Si", 0.2705, 0.1687, 0.8558], ["O", 0.2714, 0.0083, 0.7265], ["O", 0.5995, 0.3628, 0.754], ["O", 0.9465, 0.3247, 0.9192], ["O", 0.2796, 0.7804, 0.7245], ["O", 0.4026, 0.2795, 0.7932], ["O", 0.7371, 0.2957, 0.7215], ["O", 0.0018, 0.8662, 0.9171], ["O", 0.3431, 0.5428, 0.8886], ["Si", 0.9509, 0.2122, 0.8981], ["Si", 0.7437, 0.8212, 0.8566], ["O", 0.4437, 0.9833, 0.8115], ["Si", 0.4777, 0.4074, 0.9326], ["O", 0.0808, 0.7023, 0.6728], ["O", 0.0325, 0.5432, 0.7164], ["Si", 0.8532, 0.0214, 0.9494], ["O", 0.7064, 0.9007, 0.9607], ["O", 0.5964, 0.4909, 0.6596], ["O", 0.7412, 0.7143, 0.8337], ["O", 0.9699, 0.2934, 0.6742], ["Ho", 0.0836, 0.8442, 0.7605], ["O", 0.4173, 0.9855, 0.9298], ["O", 0.6398, 0.5105, 0.7989], ["O", 0.0283, 0.0095, 0.7423], ["O", 0.3844, 0.5166, 0.6541], ["O", 0.0576, 0.2272, 0.721], ["Si", 0.402, 0.6195, 0.6797], ["O", 0.86, 0.1875, 0.8706], ["O", 0.8502, 0.7081, 0.9614], ["O", 0.511, 0.4503, 0.9647], ["Si", 0.4282, 0.3947, 0.6545], ["O", 0.8146, 0.7686, 0.6684], ["O", 0.4523, 0.4844, 0.7588], ["O", 0.6574, 0.9546, 0.7846], ["O", 0.4998, 0.7864, 0.6718], ["O", 0.3483, 0.8788, 0.8591], ["Si", 0.1984, 0.7532, 0.8716], ["O", 0.521, 0.7479, 0.7491], ["O", 0.8943, 0.8887, 0.8715], ["O", 0.19, 0.1717, 0.8278], ["Si", 0.1774, 0.8552, 0.6607], ["O", 0.7301, 0.9473, 0.8429], ["O", 0.6138, 0.7409, 0.8774], ["O", 0.4754, 0.7059, 0.8033], ["O", 0.0939, 0.2825, 0.6272], ["Si", 0.0342, 0.902, 0.8843], ["O", 0.6557, 0.1705, 0.6729], ["O", 0.9954, 0.4602, 0.6288], ["Si", 0.4985, 0.6552, 0.9008], ["O", 0.6402, 0.8199, 0.6261], ["O", 0.3147, 0.3433, 0.9235], ["O", 0.5479, 0.9955, 0.6296], ["Si", 0.9418, 0.9206, 0.6599], ["O", 0.3236, 0.7512, 0.9606], ["O", 0.1278, 0.8491, 0.9627], ["O", 0.4019, 0.3446, 0.6206], ["O", 0.3387, 0.2693, 0.6758], ["Si", 0.425, 0.5871, 0.7396], ["Si", 0.9732, 0.635, 0.6999], ["Ho", 0.3258, 0.764, 0.8135], ["O", 0.4645, 0.5806, 0.7069], ["O", 0.806, 0.1804, 0.8165], ["Ho", 0.1838, 0.1102, 0.7033], ["O", 0.1628, 0.0575, 0.8788], ["O", 0.1947, 0.0128, 0.788], ["O", 0.3188, 0.1306, 0.9611], ["Si", 0.0302, 0.147, 0.7534], ["O", 0.8792, 0.1704, 0.9648], ["O", 0.9591, 0.0495, 0.6805], ["Si", 0.9375, 0.1692, 0.6962], ["O", 0.097, 0.9434, 0.6701], ["O", 0.3256, 0.9345, 0.6775], ["O", 0.1361, 0.3738, 0.9621], ["O", 0.9301, 0.4361, 0.9658], ["O", 0.8883, 0.0664, 0.9168], ["O", 0.8176, 0.1885, 0.6286], ["Si", 0.6687, 0.147, 0.7062], ["Si", 0.1995, 0.6116, 0.7182], ["O", 0.2597, 0.5444, 0.7408], ["O", 0.6063, 0.0961, 0.8561], ["Si", 0.9837, 0.3403, 0.9521], ["Si", 0.748, 0.1003, 0.8464], ["Si", 0.7624, 0.6031, 0.6597], ["O", 0.7236, 0.7642, 0.7797], ["O", 0.8218, 0.6147, 0.6282], ["Si", 0.352, 0.9377, 0.7118], ["O", 0.8993, 0.1507, 0.7669], ["O", 0.5188, 0.0261, 0.7169], ["Si", 0.9833, 0.3193, 0.6406], ["O", 0.1519, 0.6378, 0.8464], ["O", 0.555, 0.5585, 0.9158], ["Si", 0.7605, 0.1176, 0.7845], ["O", 0.515, 0.281, 0.9258], ["O", 0.2484, 0.5902, 0.6874], ["O", 0.8247, 0.5441, 0.6836], ["O", 0.0745, 0.7925, 0.8711], ["Si", 0.7556, 0.6747, 0.8019], ["O", 0.3602, 0.7304, 0.6252], ["O", 0.9123, 0.7053, 0.7959], ["O", 0.1617, 0.2313, 0.7743], ["Si", 0.6596, 0.1603, 0.64], ["Si", 0.5108, 0.8276, 0.6389], ["Si", 0.9907, 0.8406, 0.95], ["Si", 0.2365, 0.1679, 0.7952], ["Si", 0.3613, 0.8128, 0.9287], ["O", 0.1101, 0.2826, 0.8883], ["Si", 0.2763, 0.3751, 0.8926], ["O", 0.8657, 0.4445, 0.7703], ["O", 0.9502, 0.9597, 0.6278], ["O", 0.3933, 0.1349, 0.8497], ["Si", 0.4503, 0.0307, 0.843], ["O", 0.7817, 0.0935, 0.7082], ["O", 0.6192, 0.262, 0.6244], ["Ho", 0.9812, 0.5613, 0.8052], ["O", 0.2349, 0.7418, 0.9048], ["O", 0.9812, 0.7484, 0.7211], ["O", 0.1552, 0.7073, 0.7848], ["O", 0.6761, 0.1838, 0.7703], ["Si", 0.7278, 0.3318, 0.7546], ["O", 0.5642, 0.1605, 0.9699], ["O", 0.1946, 0.872, 0.6278], ["O", 0.4786, 0.7722, 0.918], ["Si", 0.5219, 0.4095, 0.7764], ["O", 0.346, 0.3232, 0.8693], ["O", 0.9754, 0.9849, 0.9619], ["Si", 0.5917, 0.7909, 0.7801]]}, "definitions": "The barrier for holes is the channel's valence edge less the insulator's, and that for electrons is the insulator's conduction edge less the channel's. By our own rule, the glass's valence edge passes over one filled level for every 20 anions, which in oxides usually puts it 0.2 to 0.7 eV under the highest, and with nitrogen can put it further. Its conduction edge passes over up to as many empty levels that are spread over fewer than ten atoms.", "run_times": ["r²SCAN and HSE06 on the channel's crystal in our DFT code (4 atoms): 11 s on 16 vCPUs (Intel Xeon).", "melt, quench and vibrations of the glass with PET-MAD, 6 runs (115 atoms): 1,109 to 2,383 s each on 4 vCPUs (AMD EPYC, Intel Xeon).", "r²SCAN relaxation of the glass in our DFT code, 6 runs (115 atoms): 134 to 605 s each on 16 vCPUs (AMD EPYC, Intel Xeon).", "levels of the glass in our DFT code, once with HSE06 and twice with dielectric-dependent PBE0, 6 runs (115 atoms): 195 to 886 s each on 16 vCPUs (AMD EPYC, Intel Xeon).", "melt and quench of the insulator on the channel with PET-MAD, 10 runs (295 atoms): 1,285 to 1,988 s each on 16 vCPUs (AMD EPYC, Intel Xeon).", "r²SCAN relaxation of the stack in our DFT code, 10 runs (385 atoms): 460 to 963 s each on 16 vCPUs (AMD EPYC, Intel Xeon)."]}